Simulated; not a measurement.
{"film": "amorphous In₂O₃", "defect": "one Cl in place of an O", "series": "Cl atoms in place of O in amorphous In₂O₃, from site to site", "method": "Plane-wave PAW DFT in our DFT code, at the one k-point (¼, ¼, ¼) and at the film's own fixed lattice. r²SCAN found the structures, with the middle of a smooth cutoff at 330 eV in the searches and then at 540 eV. HSE06, DD-PBE0 and HISS are single points at those structures, at 510 eV. DD-PBE0 has 1/ε∞ = 0.243 of exact exchange, by the film's calculated ε∞, and HISS is a double range-separated hybrid. An even number of electrons was relaxed without spin, and then tested for a lower magnetic state in r²SCAN, but not in the hybrids. \"HSE06, relaxed\" is no single point, but has each structure converged again in HSE06. At each charge DFT relaxed starting structures about the site. Where a first round of those gave a form of the wanted sort, with an even number of electrons, a learned potential proposed more. The lowest form of that sort was taken, which needn't be the lowest in the cell. Where hops were searched, it then settled, step by step, into any lower minimum that it reaches with its charge kept, either over less than 0.2 eV or, if that minimum is no hop away, by a way no higher than its lowest hop. The film wasn't annealed about it. At +1 it's the ion Cl⁻ at the chosen O's site, or within 2.5 Å of it. At −1, r²SCAN searched for a form that traps two further electrons on metals, of which one lies within 4.2 Å of that site or of the ion. Where there is none, or the level (+1/−1) lies over the conduction edge, it's a shallow donor as far as this search shows, and any such trap is at most metastable. Its starts had the ion at or beside its site, so that form and level are for an ion that has had no time to diffuse away. Parting into a neutral vacancy and a distant ion is often lower, and is estimated apart, where both were calculated. That adds the vacancy's formation energy to that of the added ion that is its cell's lowest in r²SCAN, with no interaction or barrier. Charge 0 wasn't searched, since all three traps of one electron that we tested gave it to the band in a larger cell. A formation energy has the Fermi level at the same method's conduction edge, counts Cl from ½Cl₂ and O from ½O₂ at rest, and has Kumagai and Oba's correction for a charge's images. A level (q/q′) is the Fermi level at which those charges' lowest forms tie. Unless they say otherwise, levels are counted from the same method's conduction edge in the perfect cell, with its atoms at rest, so a positive one is in the band. The valence edge is that cell's highest filled level, and a level under it means that the holes would rather be in the band. Two charges' forms may lie at different places, and what is calculated from both then includes the energy of that move. The edges are from a 2×2×2 mesh through Γ. Electrons that spread over more than a quarter of the atoms are the band's, and give no value. Atoms' charges and spins, lengths and harmonic wavenumbers are r²SCAN's, the last with all but the defect's own atoms held. A free energy adds the ideal gases, those atoms' modes and an O₂'s spin states, less the chosen O's three modes for each O of the film that those atoms include or replace, and no other change in the film's vibrations or edges. To see whether the glass itself had relaxed, each of r²SCAN's forms was undone and relaxed, which can miss a gain. A form one hop away wasn't, and may include one. It's the end of a hop that was recorded, and others may end lower. In, Ga and Zn count as bonded to O, F or N within 2.65, 2.35 and 2.5 Å, and to Cl within 0.35 more. Two anions are bonded within 2.1 Å, or 2.3 with Cl. A metal's count of O leaves out an added O₂. Its bond to O is broken or made if it passes that length by 0.15 Å on both sides. Coordinates are in Å from the middle of the defect's anions, or from the O that has most of a lone hole, as are a form's distances to the chosen site and to other forms. The film's change leaves out any atom that is added or taken out, with its bonds.", "film's_making": "The film is modelled by 7 cubic, periodic and stoichiometric cells of 180 atoms, with no surface and no hydrogen of their own. A learned potential cooled each from a melt, at 30 K/ps from 1,900 to 700 K, at no pressure. Most compositions were cooled more slowly, but those like this one then tend to crystallise. 5 more of this film's cells were dropped for beginning to crystallise. r²SCAN relaxed the cells to zero pressure, though a cube keeps a shear stress of about 1 GPa, and aged them: it put a vacancy (neutral, and +2) or a proton at each O, or a hydride beside each metal atom, relaxed, undid that and relaxed again, and kept any form that was over 0.04 eV lower with no O–O or metal–metal bond. A wider search can still find lower ones. A sputtered or ALD film isn't made so, and its structure may differ.", "known_errors": "At 30 sites of ten such defects in three compositions, r²SCAN's search was repeated with up to twice the starts and other random shakes. Of their 55 forms, 51 kept their energy within 0.05 eV. The other four differed by 0.3 to 0.5 eV (20 to 35% of r²SCAN's mean gap), two each way, so a search can miss a lower form. The two that fell were among the five traps beside F or Cl, so the level (+1/−1) may well be too high, there by 0.15 eV. In cells four times as large, relaxed again in r²SCAN at the lower cutoff and with no new search, 55 formation energies moved by 0.13 eV, and 39 levels by 0.12 (root mean squares; both about 9% of that gap). Those of charged added O, of two holes and of two trapped electrons moved by up to 0.5. At the same structures, 16 r²SCAN levels differed in VASP by 0.04 eV, and 47 formation energies by 0.08 (root mean squares; 3 and 6% of that gap). At 15 sites this defect's formation energy at +1 was higher there, by 0.13 eV (9%) on average, for a reason that we haven't traced. From each method's conduction edge, 27 two-electron levels of added O, and of N, F or Cl in an O's place, lay on average 0.60 eV higher in r²SCAN than in the RPA with G₀W₀'s edge, and 0.42 higher in HSE06 (20 and 14% of G₀W₀'s gap). DD-PBE0's and HISS's differed from the RPA's by 2 and 4% of it (root mean squares).", "lab_check": "No energy or level of this defect in an amorphous film was compared with a measurement, so those and their trends with composition are unchecked. In crystals, the enthalpies of making ZnCl₂, GaCl₃ and InCl₃ from their metals' oxides and Cl₂, with O₂ given off, were compared with measured ones, at 298 K and with r²SCAN's harmonic modes. HSE06's were 0.06 eV off for each Cl (a root mean square; 25% of these small enthalpies), within our bar of 0.2 eV, r²SCAN's 28%, DD-PBE0's 24% and HISS's 9%. HSE06's changes between metals were off by 12% of the measured changes, within our bar of 50%. None has dispersion, which would lower these open crystals, so errors may cancel there. HSE06's gap of amorphous InGaZnO₄ is 21% under measured ones, and DD-PBE0's and HISS's are 8 to 9% over.", "cell": {"atoms": "In72 O108", "side_Å": 13.46, "film's_density_g/cm³": 6.77}, "site": "cell 1, site 115 (In4), an O that was chosen at random, apart from its cell's others, though its defect then led to a lower form of the cell", "that_O_in_the_perfect_film": {"its_metals_(and_how_many_O_each_has)": "In at 2.16 Å (5 O), In at 2.17 Å (6 O), In at 2.21 Å (6 O), In at 2.23 Å (5 O)", "Bader_charge_e": -1.29, "electron's_potential_energy_over_the_mean_at_O_eV": 0.26, "atoms_within_3.5_Å_of_it_xyz": "O 0.00 0.00 0.00; In -1.38 -0.93 1.39; In 0.70 1.65 1.22; In -1.62 0.62 -1.37; In 1.13 -1.41 -1.31; O -0.91 -1.51 -1.97; O -0.59 0.62 2.61; O 0.06 2.78 -0.39; O 2.17 -1.89 0.40; O -2.91 -0.10 0.23; O 2.35 0.18 -2.04; O 2.89 1.25 1.01; O -1.43 -2.91 0.77; O -0.68 1.45 -3.03"}, "cell's_gap_eV": {"r²SCAN": 1.08, "HSE06": 2.0, "DD-PBE0": 2.62, "HISS": 2.9, "HSE06, relaxed": 2.06}, "calculated_static_permittivity_in_the_correction": 15.9, "charges": [{"charge": "+1", "starting_structures": "26", "it_is": "a chloride ion", "its_anions": [{"atom": "Cl", "its_metals_(and_how_many_O_each_has)": "In at 2.65 Å (4 O), In at 2.66 Å (5 O), In at 2.78 Å (5 O), In at 2.79 Å (5 O)", "Bader_charge_e": -0.67}], "from_the_chosen_site_Å": 0.56, "film's_change": {"furthest_move": "O by 1.23 Å", "move_over_0.5_Å": "2 O and 3 In", "bonds_broken": "3 In–O", "bonds_made": "4 In–O"}, "its_own_atoms'_wavenumbers_cm⁻¹": [251, 181, 170], "of_which_the_images'_correction_in_r²SCAN_eV": 0.06, "to_add_for_a_free_energy_eV": {"against": "1 bar of Cl₂ and 0.2 bar of O₂", "100 °C": -0.05}}, {"charge": "−1", "starting_structures": "53, of which 34 shared their charge with a band, or had no bond to hold it", "it_is": "a chloride ion, with two electrons trapped near it", "its_anions": [{"atom": "Cl", "its_metals_(and_how_many_O_each_has)": "In at 2.45 Å (2 O), In at 2.69 Å (5 O)", "Bader_charge_e": -0.64}], "trapped_electrons": {"of_the_highest_filled_level": "In with 2 O has 26% (and gains 0.94 e), In with 5 O has 7% (and gains 0.19 e)", "closest_of_those_metals": "In–In at 2.95 Å, against 4.00 in the perfect film"}, "from_the_chosen_site_Å": 3.29, "film's_change": {"furthest_move": "O by 1.19 Å", "move_over_0.5_Å": "10 O and 4 In", "bonds_broken": "11 In–O", "bonds_made": "11 In–O"}, "atoms_within_3.5_Å_xyz": "Cl 0.00 0.00 0.00; In 0.42 0.65 2.33; In -2.31 -0.60 -1.24; O 0.81 -2.58 0.58; O -0.66 -1.27 -2.44; O 1.82 1.99 1.09; O -2.80 -0.31 0.87; O 1.20 1.91 -1.92; O -1.51 2.72 0.07; In 2.83 1.20 -0.83; In 0.77 0.20 -3.15; O 2.42 -0.64 -2.14; In 2.51 -2.12 -0.50; O 3.36 -0.50 0.37; In 0.38 3.38 0.51; In -0.46 -3.35 -0.90", "its_own_atoms'_wavenumbers_cm⁻¹": [280, 194, 170], "trapped_electrons'_Kohn–Sham_level_from_the_conduction_edge_eV": {"r²SCAN": -0.03, "HSE06": -0.48, "DD-PBE0": -1.07, "HISS": -0.94, "HSE06, relaxed": -0.6}, "of_which_the_images'_correction_in_r²SCAN_eV": 0.12, "to_add_for_a_free_energy_eV": {"against": "1 bar of Cl₂ and 0.2 bar of O₂"}}], "between_the_charges'_forms_in_r²SCAN_Å": {"+1 and −1": 2.8}, "stablest_of_these_charges_at_the_conduction_edge,_before_any_hop": {"r²SCAN": "+1", "HSE06": "+1", "DD-PBE0": "+1", "HISS": "+1", "HSE06, relaxed": "+1"}, "those_methods_agree_on_it": true, "notes": ["Adding this defect and undoing it lowered the cell by 0.16 eV in r²SCAN, so the search began again from the lower cell, in which the chosen O may have moved, and all values are counted from that.", "At charge −1 the ion lies 3.3 Å from its site, so that form may be better seen as an added ion near a neutral vacancy.", "At charge −1, in r²SCAN, the highest filled level lies over the conduction edge or within 0.3 eV of it, so in a larger cell the band may take its electrons.", "At charge −1, the film doesn't go back once the defect is undone, but in r²SCAN stays 0.06 eV over where it began.", "In r²SCAN, HSE06, DD-PBE0, HISS and relaxed HSE06 it's a shallow donor here, unless the ion can leave its site behind, and this form at −1 is at most metastable."], "note_on_the_runs": "A run of rough relaxations has up to four, with the time of all and the steps of the longest.", "run_times": ["rough r²SCAN relaxations of a search, in our DFT code, 72 runs (180 atoms): 98 to 2,944 s each on 4 vCPUs (AMD EPYC, Intel Xeon).", "relaxations with a learned potential, and not DFT, 2 runs (180 atoms): 6 s each on one shared H100.", "r²SCAN relaxation and single point, in our DFT code, 6 runs (180 atoms): 238 to 465 s each on 8 vCPUs (AMD EPYC, Intel Xeon).", "single points in HSE06, DD-PBE0, HISS, with the search for lower states, in our DFT code, 4 runs (180 atoms): 47 to 58 s each on one H100.", "HSE06 relaxation and single point, in our DFT code, 4 runs (180 atoms): 22 to 33 s each on one H100.", "r²SCAN force constants by finite differences, in our DFT code, 4 runs (180 atoms): 268 to 495 s each on 8 vCPUs (AMD EPYC, Intel Xeon).", "the molecule Cl₂ in each method, with its modes, in our DFT code (2 atoms): 307 s on 8 vCPUs (Intel Xeon).", "the molecule O₂ in each method, in our DFT code (2 atoms): 53 s on one H200.", "r²SCAN force constants by finite differences, in our DFT code (180 atoms): 11 s on one H200.", "rough r²SCAN relaxations of a search, in our DFT code (180 atoms): 10 s on one H200.", "single points in r²SCAN, HSE06, DD-PBE0, HISS, with the search for lower states, in our DFT code (180 atoms): 176 s on one H100.", "single points in HSE06, with the search for lower states, in our DFT code (180 atoms): 44 s on one H100.", "r²SCAN relaxation and single point, in our DFT code (180 atoms): 13 s on one H200."]}